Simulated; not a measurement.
{"formula": "Cu8Al2Ge", "space_group": "C2/m", "property": "optical response and colour of a metal", "method": {"name": "r²SCAN", "program": "dft", "known_error": "In our tests on 21 metals, its reflectance near 633 nm missed the measured one by 4 percentage points in the median, but by 19 to 28 in copper, TiN and AuAl₂, and in an earlier test by 38 in VN."}, "notes": ["The spectrum is that of independent particles, without local fields or spin–orbit coupling. The free electrons' damping isn't calculated, but taken as 0.1 eV. The transitions between bands are smeared by 0.1 eV, and their lifetimes, which would smooth peaks and dips, are left out.", "A reflectance is a flat surface's at normal incidence, and the colour is that of its mirror reflection in daylight. They and ε are means over polarisations. The film is free-standing and has that mean ε, and the sunlight is AM1.5G. The sphere is far smaller than the wavelength, and a value for a range is a mean over photon energy.", "r²SCAN puts the filled d bands of Cu too high, so any transitions from them begin too low, in a true metal by some tenths of an eV.", "The lowest plasmon is taken as the first energy at which ε₁ rises through zero with an ε₂ under 2, or under 5 if that zero is sharp. The strongest peak of energy loss can lie far higher. Over 8 eV ε₁ often grazes zero, so the plasmon can be many eV wide, and another zero could have counted. Its energy hasn't been tested against measurement."], "values": {"unscreened_plasma_energy_of_free_electrons_eV": 7.23, "least_unscreened_plasma_energy_over_polarisations_eV": 6.92, "polarisation_of_plasmon_and_onset": "none, as they are those of the mean ε", "lowest_plasmon_eV": 17.18, "interband_onset_eV": null, "reflectance_percent": {"450 nm": 58, "550 nm": 60, "633 nm": 69, "650 nm": 70}, "permittivity_at_633_nm": {"ε1": -11, "ε2": 12}, "interband_ε2": {"0.5 eV": 95, "0.75 eV": 40, "1 eV": 24, "1.25 eV": 18, "1.5 eV": 13, "2 eV": 12, "3 eV": 11, "5 eV": 7.3}, "plasmonic_quality_−ε1/ε2_at_633_nm": 0.91, "colour_CIELAB": {"L*": 83, "a*": 5, "b*": 4, "C*": 6}, "sunlight_absorbed_by_an_opaque_piece_percent": 25, "daylight_through_a_10_nm_film_percent": 31, "width_of_hyperbolic_range_eV": 0.0, "absorption_of_a_small_sphere_in_water_um2_per_um3": {"400 to 700 nm": 20, "700 to 1350 nm": 2.9}, "mean_interband_ε2_from_800_to_2500_nm": 32}, "structure": {"cell": {"a": 12.995, "b": 3.723, "c": 5.829, "beta": 106.96}, "sites": [["Cu", "4i", 0.0921, 0, 0.4496], ["Cu", "4i", 0.1793, 0, 0.9085], ["Cu", "4i", 0.3585, 0, 0.8138], ["Cu", "4i", 0.4587, 0, 0.2752], ["Al", "4i", 0.2798, 0, 0.3538], ["Ge", "2a", 0, 0, 0]], "relaxed_in": "r²SCAN", "starting_structure": "a calculated one from the Alexandria database"}, "ground_state": {"method": "r²SCAN", "program": "dft", "energy_above_hull_meV_per_atom": 42, "magnetic_order": "none"}, "notes_on_the_results": {"notes": ["The free electrons' plasma energy is 7.23 eV (7.4 at 28° from c, 7.4 along b and 6.9 at 11° from a). With the transitions between bands, the lowest plasmon lies at 17.18 eV, where the mean ε₁ rises through zero and ε₂, with the free electrons' part, is 0.75.", "The mean ε₂ of the transitions between bands is already over 1 at 0.3 eV, the lowest energy that is looked at, so no onset is given. A clear window, in which it stays under 1 just above the plasmon, is looked for only where the plasmon lies under 5 eV.", "At 633 nm, depending on the polarisation, the reflectance runs from 66 to 73%, a contrast of 7 points.", "The absorption of a small sphere of it in water has no strong, clear peak between 0.5 and 5 eV, but rises to 68 μm² per μm³ by 5 eV. The sphere's plasmon needs ε₁ near −3.5 and a small ε₂."]}, "run_times": {"this_property": ["r²SCAN single point with independent-particle optics (11 atoms, 450 k-points, 132 bands, k·p interpolation between the k-points): 28 s on 16 vCPUs (AMD EPYC)."]}}